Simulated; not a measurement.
{"formula": "Pb2MnO4", "space_group": "P-42_1c", "property": "relaxed structure and ground state", "method": {"name": "r²SCAN+rVV10", "program": "dft", "spin_orbit_shift_from": {"band gap": "r²SCAN+rVV10+SOC", "formation energy": "r²SCAN+rVV10+SOC"}, "in_general": "The crystal is relaxed with density functional theory in a plane-wave PAW code, using r²SCAN+rVV10, with spin. That is r²SCAN, a meta-GGA functional, with the nonlocal rVV10 term for dispersion forces. DFT starts from a learned potential's guess (PET-MAD or PET-OMat) where that lies near the starting structure, and from the starting structure too where the guess goes far. A few collinear magnetic orders are tried wherever a moment survives, and the relaxation keeps the starting symmetry unless such an order lowers it. All this is at 0 K, for perfectly ordered crystals, without zero-point energy, spin–orbit coupling or a Hubbard U."}, "values": {"volume_Å3_per_atom": 14.85, "density_g_per_cm3": 8.52, "formation_energy_eV_per_atom": -1.662, "cohesive_energy_eV_per_atom": 4.67, "band_gap_eV": 1.88, "least_direct_gap_eV": 1.97, "formation_energy_with_spin_orbit_eV_per_atom": -1.589, "band_gap_with_spin_orbit_eV": 1.8, "magnetic_order": "antiferromagnetic", "net_spin_moment_μB_per_formula_unit": 0.0, "largest_atomic_spin_moment_μB": 2.46}, "structure": {"cell": {"a": 12.768, "c": 5.103}, "sites": [["Pb", "8e", 0.005, 0.3317, 0.2057], ["Pb", "8e", 0.0779, 0.122, 0.7565], ["Mn", "8e", 0.1955, 0.7725, 0.7613], ["O", "8e", 0.0599, 0.7721, 0.8991], ["O", "8e", 0.0863, 0.1871, 0.3434], ["O", "8e", 0.1424, 0.7227, 0.4332], ["O", "8e", 0.1738, 0.2581, 0.9244]], "relaxed_in": "r²SCAN+rVV10", "starting_structure": "a measured one from the Crystallography Open Database", "before_relaxation": {"space_group": "P-42_1c", "cell": {"a": 12.773, "c": 5.142}, "sites": [["Pb", "8e", 0.007, 0.3308, 0.2039], ["Pb", "8e", 0.0776, 0.1221, 0.7563], ["Mn", "8e", 0.1959, 0.7719, 0.7633], ["O", "8e", 0.055, 0.772, 0.928], ["O", "8e", 0.082, 0.186, 0.38], ["O", "8e", 0.138, 0.713, 0.445], ["O", "8e", 0.165, 0.251, 0.945]]}}, "measured": ["Measured at an unlisted temperature: a = 12.773 Å and c = 5.142 Å (Teichert and Müller-Buschbaum, Zeitschrift für anorganische und allgemeine Chemie, 1991; COD 2002499). The relaxed volume is 0.8% smaller. In the measured cell, the relaxed fractional coordinates put every atom within 0.20 Å of its measured place. One Pb atom's 3 nearest O in the measured crystal lie at a mean of 2.22 Å, and in the relaxed one the same atoms lie at a mean of 2.30 Å. One Mn atom's 6 nearest O in the measured crystal lie at a mean of 1.97 Å, and in the relaxed one the same atoms lie at a mean of 1.90 Å. Either the calculation or the measurement may be at fault, since published coordinates are often much less sure than the cell."], "notes_on_the_results": {"notes": ["Relaxed Pb₂MnO₄: space group P-42_1c, 56 atoms in the primitive cell, 14.85 Å³ per atom, 8.52 g/cm³", "Neighbours: Pb1 has 4 O (3 at 2.21 to 2.32 and 1 at 2.75 Å) [PbO₄, all to one side, with angles of 61 to 143°; 2 more O at 3.22 to 3.24 Å]. Pb2 has 5 O (3 at 2.27 to 2.33 and 2 at 2.72 to 2.74 Å) [2 more O at 3.05 to 3.11 Å]. Mn has 6 O at 1.87 to 1.93 Å [MnO₆ octahedron, angles 81 to 100°]. O1 has 1 Mn at 1.87 Å and 3 Pb (1 at 2.21, 1 at 2.33 and 1 at 2.72 Å). O2 has 1 Mn at 1.88 Å and 2 Pb at 2.23 and 2.27 Å. O3 and O4 have 2 Mn at 1.91 to 1.93 Å (98 to 99° apart) and 2 Pb (1 at 2.29 to 2.32 and 1 at 2.74 to 2.75 Å). The shortest Mn–Mn distance is 2.90 Å, Pb–Mn 3.25 Å and Pb–Pb 3.61 Å.", "DFT ends in this structure both from the starting structure and from a learned potential's guess.", "Formation energy: −1.662 eV per atom, from fcc Pb (space group Fm-3m), antiferromagnetic δ-Mn (space group Im-3m, lower in r²SCAN+rVV10 than its usual form) and O₂ molecules.", "Magnetism: undecided, since the lowest states are too close to rank with confidence. One has a net moment of 0.8 μB per formula unit, and the results here are for another, which is antiferromagnetic, with no net moment. Spins are opposed in half of the Mn–Mn pairs at 2.90 Å. The moments within atomic spheres, whose radii are about 0.4 of each atom's shortest bond and so grow with it, are Mn ±2.46 μB.", "No state is clearly lower than this one, of those found from 29 collinear starts. On the structure relaxed from parallel spins, rougher runs with fewer k-points give the states these energies in meV per Mn, by the share of Mn–Mn pairs that are opposed: none at 2.90 Å, half at 5.94 Å and half at 6.41 Å, −3.3; this order (half at 2.90 Å, half at 5.94 Å and all at 6.41 Å), −3.1; 1/4 at 2.90 Å, half at 5.94 Å and 3/4 at 6.41 Å, −2.9; none at 2.90 Å, all at 5.94 Å and all at 6.41 Å, −2.7; all at 2.90 Å, half at 5.94 Å and half at 6.41 Å, −2.2; parallel, 0. With the full k-points, and relaxed only where that promised a gain, this state lies 3.0 meV per Mn below parallel spins. Relaxing this order promised next to no gain, so its structure is the one to which the parallel start relaxed. The gap depends on the order: in r²SCAN+rVV10 and on the same k-points, the other state, with a net moment of 0.8 μB per formula unit, has a gap that is 0.15 eV narrower. The list leaves out further states, from −2.6 up.", "Band gap (r²SCAN+rVV10): 1.88 eV, indirect, from a point near k = (0.11, 0.11, 0) to a point near k = (0.05, 0.05, 0.37). The least direct gap is 1.97 eV, at Γ. Here k is in the reciprocal axes of the conventional cell.", "Band gap in r²SCAN+rVV10, with spin–orbit coupling: 1.80 eV, against 1.88 eV without it.", "Spin moments in μB with the coupling (and without it, on the same k-mesh), given without their signs, and started from the ground state's own along c: Mn 2.45 (2.46). Orbital moments aren't counted.", "In r²SCAN+rVV10 the coupling raises the formation energy by 0.073 eV per atom, to −1.589."]}, "run_times": {"this_calculation": ["The learned potential PET-OMat, first guess at the structure, which DFT may not use (56 atoms): 12 s on 4 vCPUs (AMD EPYC).", "r²SCAN+rVV10 single point, 36 runs (spin-polarised): from 14 s (56 atoms, 8 k-points, light settings) to 2.5 min (112 atoms, 20 k-points) on 16 vCPUs, summing to 26 min.", "r²SCAN+rVV10 single point (56 atoms, 8 k-points, light settings): 87 s on 4 vCPUs (Intel Xeon).", "r²SCAN+rVV10 relaxation, 4 runs (56 atoms, 12 k-points, spin-polarised): from 59 s (6 steps) to 85 s (7 steps) on 16 vCPUs, summing to 4.8 min.", "r²SCAN+rVV10 single point with band energies, 3 runs (56 atoms, 40 k-points, spin-polarised): from 3.4 min (bands at 59 k-points) to 6.1 min (bands at 50 k-points) on 16 vCPUs, summing to 14 min.", "r²SCAN+rVV10+SOC single point with band energies (56 atoms, 8 k-points, bands at 15 k-points): 35 min on 16 vCPUs (Intel Xeon).", "Together these used 21 vCPU-hours."]}}